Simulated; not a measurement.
{"formula": "YNiB4", "space_group": "I4/mmm", "property": "phonon spectrum", "method": {"name": "harmonic phonons by finite displacements in r²SCAN", "program": "The DFT code for the forces and phonopy 4.13 for the interpolation, with our own scripts for the force constants and sums", "known_error": "In our tests on crystals that r²SCAN makes metals without moments, the entropy at 298 K was typically 2% from the measured one and at worst 13% too low (13 crystals), the highest optical frequency at Γ, without any longitudinal shift, typically 4% and at worst 14% (14), and the zone's boundary wasn't tested."}, "notes": ["The force constants are from frozen waves at 4 distinct wavevectors, on a superlattice that is at least 13 Å across.", "The electrons are smeared by 0.15 eV, which weakens any anomaly that comes from the Fermi surface.", "The sums over the modes are given whether or not the crystal survives to each temperature, and leave out anharmonicity, thermal expansion and the electrons' part.", "The k-points can move a metal's low modes far: in our tests a denser mesh raised one by half in one metal, and made a large imaginary one real in another.", "An instability that the Fermi surface causes between the calculated wavevectors could be missed, as could a weak one to a uniform strain.", "The Debye temperature is that of a Debye spectrum with the same mean frequency, and can lie far from the usual one, which rests on the sound waves.", "The dispersion's lines are in the reciprocal axes of the conventional cell, and run from Γ up to the wave that doubles the primitive cell. A point with * is interpolated, which is least sure for the lowest branches, and can make a real mode imaginary.", "Wavevectors q are in the reciprocal axes of the conventional cell."], "structure": {"cell": {"a": 7.511, "c": 8.508}, "sites": [["Y", "4d", 0, 0.5, 0.25], ["Y", "4e", 0, 0, 0.2962], ["Ni", "8i", 0.2274, 0, 0], ["B", "16l", 0.2237, 0.3881, 0], ["B", "16m", 0.233, 0.233, 0.1524]], "relaxed_in": "r²SCAN", "starting_structure": "a calculated one from the Materials Project"}, "values": {"has_imaginary_modes": false, "highest_frequency_cm-1": 1135, "optical_frequencies_at_gamma_cm-1": [148, 148, 148, 155, 164, 164, 167, 167, 172, 176, 185, 187, 190, 190, 206, 206, 252, 263, 271, 289, 294, 294, 328, 342, 392, 398, 398, 405, 408, 432, 432, 435, 441, 481, 481, 483, 483, 489, 557, 557, 575, 576, 577, 586, 595, 595, 610, 611, 611, 639, 654, 654, 662, 679, 679, 764, 783, 806, 806, 854, 856, 922, 978, 978, 978, 1019, 1047, 1047, 1135], "frequencies_at_zone_boundary_cm-1": {"q = (1/2, 0, 1/2)": [121, 127, 132, 135, 145, 152, 158, 159, 162, 167, 168, 171, 190, 190, 192, 192, 200, 200, 211, 219, 259, 269, 273, 301, 344, 350, 382, 383, 393, 394, 398, 401, 414, 418, 432, 450, 468, 472, 477, 492, 510, 521, 535, 565, 568, 571, 574, 576, 583, 594, 611, 615, 638, 649, 649, 650, 737, 742, 742, 758, 792, 829, 832, 879, 950, 951, 958, 977, 1000, 1066, 1076, 1114], "q = (1/2, 1/2, 0)": [128, 130, 135, 136, 148, 152, 154, 156, 157, 159, 164, 177, 186, 190, 193, 197, 197, 205, 206, 216, 264, 286, 290, 296, 306, 307, 358, 365, 372, 385, 392, 393, 396, 398, 414, 449, 489, 495, 523, 528, 542, 542, 551, 551, 560, 579, 581, 587, 596, 600, 601, 616, 642, 648, 651, 660, 686, 687, 761, 762, 824, 830, 856, 858, 922, 968, 980, 984, 990, 1057, 1092, 1113], "q = (0, 0, 1)": [137, 137, 141, 141, 148, 149, 158, 158, 158, 159, 159, 178, 180, 180, 183, 190, 190, 194, 211, 229, 233, 272, 297, 297, 301, 301, 339, 375, 375, 405, 414, 422, 434, 434, 439, 439, 477, 482, 491, 502, 505, 505, 552, 561, 577, 582, 582, 596, 606, 615, 615, 631, 637, 637, 651, 654, 679, 709, 746, 772, 772, 858, 858, 906, 906, 912, 975, 978, 992, 1089, 1089, 1103]}, "dispersion_cm-1": {"(ζ, 0, 0)": {"ζ = 0": [0, 0, 0, 148, 148, 148, 155, 163, 163, 167, 167, 172, 176, 185, 187, 190, 190, 206, 206, 252, 263, 271, 289, 294, 294, 328, 342, 392, 398, 398, 405, 408, 432, 432, 435, 441, 481, 481, 483, 483, 489, 557, 557, 575, 576, 577, 586, 595, 595, 610, 611, 611, 639, 654, 654, 662, 679, 679, 764, 783, 806, 806, 854, 856, 922, 978, 978, 978, 1019, 1047, 1047, 1135], "ζ = 1/2*": [99, 103, 142, 146, 147, 152, 153, 157, 161, 164, 169, 176, 180, 190, 192, 192, 199, 205, 211, 221, 260, 269, 271, 290, 303, 322, 350, 366, 381, 390, 392, 404, 415, 430, 436, 445, 485, 485, 489, 505, 539, 544, 547, 556, 567, 580, 583, 589, 601, 604, 612, 615, 643, 651, 652, 655, 680, 692, 755, 772, 796, 847, 857, 857, 918, 975, 977, 980, 986, 1070, 1071, 1121], "ζ = 1": [137, 137, 141, 141, 148, 149, 158, 158, 158, 159, 159, 178, 180, 180, 183, 190, 190, 194, 211, 229, 233, 272, 297, 297, 301, 301, 339, 375, 375, 405, 414, 422, 434, 434, 439, 439, 477, 482, 491, 502, 505, 505, 552, 561, 577, 582, 582, 596, 606, 615, 615, 631, 637, 637, 651, 654, 679, 709, 746, 772, 772, 858, 858, 906, 906, 912, 975, 978, 992, 1089, 1089, 1103]}, "(ζ, ζ, 0)": {"ζ = 0": [0, 0, 0, 148, 148, 148, 155, 163, 163, 167, 167, 172, 176, 185, 187, 190, 190, 206, 206, 252, 263, 271, 289, 294, 294, 328, 342, 392, 398, 398, 405, 408, 432, 432, 435, 441, 481, 481, 483, 483, 489, 557, 557, 575, 576, 577, 586, 595, 595, 610, 611, 611, 639, 654, 654, 662, 679, 679, 764, 783, 806, 806, 854, 856, 922, 978, 978, 978, 1019, 1047, 1047, 1135], "ζ = 1/4*": [73, 81, 118, 148, 150, 151, 152, 158, 159, 161, 168, 174, 187, 187, 194, 195, 198, 201, 201, 236, 256, 273, 289, 290, 298, 335, 337, 385, 392, 394, 400, 401, 411, 412, 419, 443, 482, 490, 497, 513, 517, 554, 558, 559, 565, 580, 582, 592, 600, 605, 607, 612, 642, 651, 654, 658, 682, 683, 762, 769, 815, 822, 855, 857, 922, 973, 979, 981, 1002, 1052, 1069, 1128], "ζ = 1/2": [128, 130, 135, 136, 148, 152, 154, 156, 157, 159, 164, 177, 186, 190, 193, 197, 197, 205, 206, 216, 264, 286, 290, 296, 306, 307, 358, 365, 372, 385, 392, 393, 396, 398, 414, 449, 489, 495, 523, 528, 542, 542, 551, 551, 560, 579, 581, 587, 596, 600, 601, 616, 642, 648, 651, 660, 686, 687, 761, 762, 824, 830, 856, 858, 922, 968, 980, 984, 990, 1057, 1092, 1113]}, "(0, 0, ζ)": {"ζ = 0": [0, 0, 0, 148, 148, 148, 155, 163, 163, 167, 167, 172, 176, 185, 187, 190, 190, 206, 206, 252, 263, 271, 289, 294, 294, 328, 342, 392, 398, 398, 405, 408, 432, 432, 435, 441, 481, 481, 483, 483, 489, 557, 557, 575, 576, 577, 586, 595, 595, 610, 611, 611, 639, 654, 654, 662, 679, 679, 764, 783, 806, 806, 854, 856, 922, 978, 978, 978, 1019, 1047, 1047, 1135], "ζ = 1/2*": [90, 90, 140, 143, 146, 146, 147, 165, 165, 168, 168, 172, 178, 187, 187, 192, 196, 196, 201, 241, 248, 271, 297, 297, 356, 382, 383, 385, 385, 400, 402, 402, 413, 414, 416, 416, 451, 480, 480, 513, 530, 535, 535, 554, 565, 565, 569, 575, 586, 604, 611, 611, 642, 643, 643, 655, 741, 741, 742, 756, 790, 825, 825, 885, 944, 944, 962, 978, 998, 1069, 1069, 1118], "ζ = 1": [137, 137, 141, 141, 148, 149, 158, 158, 158, 159, 159, 178, 180, 180, 183, 190, 190, 194, 211, 229, 233, 272, 297, 297, 301, 301, 339, 375, 375, 405, 414, 422, 434, 434, 439, 439, 477, 482, 491, 502, 505, 505, 552, 561, 577, 582, 582, 596, 606, 615, 615, 631, 637, 637, 651, 654, 679, 709, 746, 772, 772, 858, 858, 906, 906, 912, 975, 978, 992, 1089, 1089, 1103]}}, "density_of_states": {"bin_width_cm-1": 100, "percent_of_modes": [1, 23, 9, 9, 12, 14, 10, 5, 5, 6, 3, 1]}, "mean_frequency_cm-1": 485, "mean_frequency_by_element_cm-1": {"Y": 160, "Ni": 241, "B": 628}, "debye_temperature_of_the_mean_frequency_K": 931, "widest_gap_cm-1": 28, "branch_groups": [{"branches": 52, "range_cm-1": [0, 631], "kinetic_energy_percent": {"B": 54, "Y": 23, "Ni": 23}}, {"branches": 4, "range_cm-1": [637, 662], "kinetic_energy_percent": {"B": 100}}, {"branches": 13, "range_cm-1": [679, 1019], "kinetic_energy_percent": {"B": 100}}, {"branches": 2, "range_cm-1": [1047, 1092], "kinetic_energy_percent": {"B": 100}}, {"branches": 1, "range_cm-1": [1103, 1135], "kinetic_energy_percent": {"B": 100}}], "zero_point_energy_meV_per_atom": 90.3, "vibrational_free_energy_meV_per_atom": {"50 K": 90, "100 K": 89, "200 K": 84, "298 K": 72, "600 K": 5, "1000 K": -135}, "vibrational_entropy_J_per_K_mol_atoms": {"50 K": 0.5, "100 K": 2.7, "200 K": 8.6, "298 K": 14.2, "600 K": 27.6, "1000 K": 39.3}, "isochoric_heat_capacity_J_per_K_mol_atoms": {"50 K": 1.5, "100 K": 5.4, "200 K": 11.8, "298 K": 16.1, "600 K": 21.8, "1000 K": 23.7}, "isochoric_specific_heat_at_298_K_J_per_g_K": 0.508, "mean_on_site_force_constant_N_per_m": {"Y": 140, "Ni": 229, "B": 284}, "rms_displacement_along_one_axis_at_298_K_Å": {"Y": 0.062, "Ni": 0.057, "B": 0.064}, "rms_displacement_along_one_axis_at_0_K_Å": {"Y": 0.035, "Ni": 0.037, "B": 0.054}, "rms_displacement_by_axis_at_298_K_Å": {"Y": {"c": 0.062, "perpendicular to c": 0.062}, "Ni": {"c": 0.065, "perpendicular to c": 0.053}, "B": {"c": 0.06, "perpendicular to c": 0.065}}}, "ground_state": {"method": "r²SCAN", "program": "dft", "energy_above_hull_meV_per_atom": 0, "magnetic_order": "none"}, "notes_on_the_results": {"notes": ["The zone's boundary is listed only where a wave doubles the cell. The softest mode there has 69% of its kinetic energy on Y and 23% on Ni, and moves the atoms mostly perpendicular to c. Y moves furthest."]}, "run_times": {"this_property": ["r²SCAN single point, 52 runs: from 14 s (24 atoms, 8×8×8 k-mesh) to 2.7 min (48 atoms, 256 k-points) on 16 vCPUs, summing to 76 min.", "phonopy, phonon spectrum and thermal properties from given force constants (24 atoms): 3 s on 4 vCPUs (AMD EPYC).", "phonopy, phonon density of states from given force constants (24 atoms): 3 s on 4 vCPUs (AMD EPYC).", "phonopy, phonon dispersion from given force constants (24 atoms): 2 s on 4 vCPUs (AMD EPYC).", "Together these used 20 vCPU-hours."]}}